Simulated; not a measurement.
{"formula": "SrPbCl4", "space_group": "I4_1/amd", "property": "relaxed structure and formation energy", "method": {"name": "r²SCAN+rVV10", "program": "dft"}, "notes": ["A learned potential took the relaxation's first steps, and DFT finished it. No distortion of lower symmetry was looked for, except any that an order of spins or orbitals brings, so the crystal may be unstable against one.", "The values with spin–orbit coupling rest on a further run, with no atom moved. All the others leave it out. In our tests on four compounds of Pb, formation energies lay 0.12 eV per atom below measured enthalpies on average without the coupling, and 0.03 below with it.", "The hull is built from a list of measured and predicted phases of these elements, in the same method. Most of those were relaxed by a learned potential and then loosely by DFT, which in a few left the potential's cell as it was.", "Without spin–orbit coupling, which lowers free atoms of Tl, Pb, Bi and Po, the cohesive energy is too high.", "The formation energy is relative to fcc Sr (ferromagnetic in r²SCAN+rVV10, unlike the real metal; the moments lower that metal by about 8 meV per Sr atom), fcc Pb and Cl₂ molecules.", "Our list of phases has no other structure of this formula, so none was compared.", "Without spin–orbit coupling, the gap in r²SCAN+rVV10 of a halide of Tl or Pb is typically about 10% too narrow.", "With spin–orbit coupling a gap in r²SCAN+rVV10 is usually too narrow, so it needn't be nearer the real one than the gap without."], "structure": {"origin_choice": 2, "cell": {"a": 6.954, "c": 13.906}, "sites": [["Sr", "4a", 0, 0.75, 0.125], ["Pb", "4b", 0, 0.25, 0.375], ["Cl", "16f", 0.2495, 0, 0]], "relaxed_in": "r²SCAN+rVV10", "before_relaxation": {"source": "a calculated one from the Alexandria database", "space_group": "I4_1/amd", "origin_choice": 2, "cell": {"a": 7.044, "c": 14.084}, "sites": [["Sr", "4a", 0, 0.75, 0.125], ["Pb", "4b", 0, 0.25, 0.375], ["Cl", "16f", 0.2494, 0, 0]]}}, "values": {"formation_energy_eV_per_atom": -2.178, "energy_above_hull_meV_per_atom": 20, "cohesive_energy_eV_per_atom": 3.89, "band_gap_eV": 4.4, "gap_is_direct": false, "least_direct_gap_eV": 4.73, "density_g_per_cm3": 4.31, "volume_Å3_per_atom": 28.01, "magnetic_order": "none", "formation_energy_with_spin_orbit_eV_per_atom": -2.122, "band_gap_with_spin_orbit_eV": 3.67, "least_direct_gap_with_spin_orbit_eV": 3.94, "dimensions_of_bonding": 3, "is_polar": false, "nearest_neighbours_Å": {"Pb–Cl": 3.01, "Sr–Cl": 3.01}, "neighbours": {"Sr": "8 Cl at 3.01 Å [SrCl₈ cube]", "Pb": "8 Cl at 3.01 Å [PbCl₈ cube]", "Cl": "2 Sr at 3.01 Å and 2 Pb at 3.01 Å"}, "lowest_mixture_of_other_formulas": [{"formula": "PbCl2", "space_group": "Pnma", "share_of_atoms": 0.5, "formation_energy_eV_per_atom": -1.464, "structure_is_from": "the Materials Project"}, {"formula": "SrCl2", "space_group": "Pnma", "share_of_atoms": 0.5, "formation_energy_eV_per_atom": -2.932, "structure_is_by_analogy": true}], "energy_above_that_mixture_meV_per_atom": 20}, "notes_on_the_results": {"notes": ["Through its 8 Cl, Sr shares edges with 4 Sr and 8 Pb. Through its 8 Cl, Pb shares edges with 8 Sr and 4 Pb.", "The SrCl₂ in the mixture lies 9 meV per atom below a measured form, which is in space group Fm-3m (COD 1541509).", "The relaxed crystal is itself among the listed phases, one from Alexandria.", "No moments survive from a start with parallel spins.", "The band gap is indirect, from the zone-boundary point k = (0.5, 0.5, 0.5) to a point near k = (0.5, 0, 0). The least direct gap lies at the zone-boundary point k = (0.5, 0, 0.5). Here k is in the reciprocal axes of the conventional cell."], "on_the_method": {"known_error": "On compounds with a large volume per atom in our tests, it missed measured formation enthalpies by 0.06 eV per atom and volumes by 1.7% on average. Its competing phases and elements may have used any of our builds. Put on one zero, their energies agreed within 0.13 meV per atom in nine of ten, but about one magnetic run in fifty ended in another state."}}, "run_times": {"relaxation_and_ground_state": ["The learned potential PET-MAD, first guess at the structure, which DFT may not use (12 atoms): 12 s on 4 vCPUs (AMD EPYC).", "r²SCAN+rVV10 single point, 2 runs (12 atoms): 4 s (16 k-points) and 8 s (32 k-points, spin-polarised) on 4 vCPUs (AMD EPYC).", "r²SCAN+rVV10 relaxation (12 atoms, 32 k-points, 5 steps): 8 s on 4 vCPUs (AMD EPYC).", "r²SCAN+rVV10 relaxation (12 atoms, 147 k-points, 2 steps): 6 s on 16 vCPUs (Intel Xeon).", "r²SCAN+rVV10 single point with band energies, 2 runs (12 atoms, 32 k-points): 5 s (bands at 35 k-points) and 6 s (bands at 42 k-points) on 16 vCPUs.", "r²SCAN+rVV10+SOC single point with band energies, 2 runs (12 atoms, 16 k-points): 6 s (bands at 9 k-points) and 21 s (with a search for the band edges over many further k-points) on 16 vCPUs.", "Together these used 14 vCPU-minutes."]}}